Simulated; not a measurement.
{"formula": "Nb5Mo4Cr", "space_group": "P4/mmm", "property": "magnetic ground state among collinear orders", "method": {"name": "r²SCAN", "program": "dft", "known_error": "On metals of V to Ni other than oxides and halides in our tests, it told rightly whether a magnet has a net moment or is an antiferromagnet in 82 of 96, made strong magnets' net moments 14% too large on average, and gave moments to 13 of 22 that have no magnetic order. Its competing phases and elements may have used any of our builds. Put on one zero, their energies agreed within 0.13 meV per atom in nine of ten, but about one magnetic run in fifty ended in another state."}, "notes": ["The moments are spins alone, and a site's is that within a sphere whose radius is about 0.4 of its atom's shortest bond.", "A label such as Nb3 counts that element's sites, in the structure's order.", "r²SCAN puts the magnetic metals Cr, Fe and Co too low in energy beside many of their compounds, so one that has been made can seem unstable, most of all where that element is among its competing phases.", "Plain r²SCAN's moments in the antiferromagnetic metals that we tested were about right where the measured ones are large, but 1 to 2 μB too high where those are about 2 μB or less. Plain r²SCAN also gives moments, small or large, to many metals that have no magnetic order."], "caution": "Some of these results are doubtful; see the notes after them.", "structure": {"cell": {"a": 3.199, "c": 15.971}, "sites": [["Nb", "1a", 0, 0, 0], ["Nb", "2g", 0, 0, 0.2023], ["Nb", "2g", 0, 0, 0.4038], ["Mo", "2h", 0.5, 0.5, 0.1011], ["Mo", "2h", 0.5, 0.5, 0.3034], ["Cr", "1d", 0.5, 0.5, 0.5]], "relaxed_in": "r²SCAN", "starting_structure": "a calculated one from the Alexandria database"}, "values": {"magnetic_order": "antiferromagnetic", "kind_of_order_is_decided_in_this_method": false, "net_moment_μB_per_formula_unit": 0.0, "site_moments_μB": {"Nb3": [0.25, -0.25], "Mo2": [0.03, -0.03], "Cr": [1.22, -1.22]}, "list_of_orders": [{"order": "the ground state's order (spins opposed in none of the Cr–Cr pairs at 3.20 Å and all at 15.96 Å)", "energy_meV_per_magnetic_atom": -2.0}, {"order": "parallel spins", "energy_meV_per_magnetic_atom": 0}, {"order": "spins opposed in none of the Cr–Cr pairs at 3.20 Å and half at 15.96 Å", "energy_meV_per_magnetic_atom": 1.6}, {"order": "spins opposed in half of the Cr–Cr pairs at 3.20 Å and none at 15.96 Å (1.0 μB on Cr)", "energy_meV_per_magnetic_atom": 12.2}, {"order": "spins opposed in all of the Cr–Cr pairs at 3.20 Å and all at 15.96 Å (0.7 μB on Cr)", "energy_meV_per_magnetic_atom": 21}]}, "ground_state": {"method": "r²SCAN", "program": "dft", "energy_above_hull_meV_per_atom": 57}, "notes_on_the_results": {"notes": ["By their coarse meshes of k-points, the list's energies can be several meV off.", "The magnetic order is undecided, since the lowest states are too close to rank with confidence. One of them has a net moment of 0.6 μB per formula unit, and the values are for another. Spins are parallel out to 14.31 Å, and opposed in all of the Cr–Cr pairs at 15.97 Å and in none at 16.00 Å. The spins form alternating (001) layers, 16.0 Å apart.", "This is the lowest state found from 14 collinear starts. The list's distances and energies, per Cr, are from rougher runs with fewer k-points, on the structure relaxed from parallel spins. With the two compared states relaxed and with the full k-points, this state lies 2.8 meV per Cr below parallel spins. The list leaves out further states, from +13.6 up."]}}